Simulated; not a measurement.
{"molecule": "SnMe2Br", "what": "The cross section and rate for the ionisation of bromodimethyltin by electrons, with its polarisability, in the gas", "formula": "C2H6BrSn", "ligands": {"Me": "methyl"}, "about": "Each species is calculated as one molecule in vacuum, in its lowest form found. Molecules are chosen to fill series, and some have never been made.", "series": ["The ions of MMe2Br, in the gas", "The ions of SnBrX2, in the gas", "The ions of SnMe2X, in the gas", "The ions of SnMeₙBr, in the gas", "The ions of SnMe₃₋ₙBrₙ, in the gas", "The ions of SnMe2Brₙ, in the gas"], "method": {"structure": "The lowest form found of the neutral, a doublet, from starts that the learned potential OrbMol-v2 proposed. It was relaxed in ωB97X-D3(BJ), in PySCF.", "cross_section": "The binary-encounter-Bethe (BEB) model of Kim and Rudd (Phys. Rev. A 50, 3954), a formula with no fitted constant, on the binding and kinetic energies of Hartree–Fock orbitals from PySCF 2.15.1. Those are in def2-TZVP. The level with the largest share (93%) of the orbital that ωB97X-D3(BJ)'s ion lacks is moved to ωB97M-V's vertical ionisation energy, as is any that lies above that, and the others keep Hartree–Fock's energies, which are often too deep. The rates depend strongly on those levels, so they're rougher than the peak. It's the total over all the ions that a collision gives, but leaves out excitation followed by autoionisation. Orbitals of like energies are listed together. Atoms beyond Ne have that basis uncontracted, and SBKJC core potentials, after Huo and Kim (Chem. Phys. Lett. 319, 576). Ionisation from those cores is left out.", "on_G₀W₀'s_levels": "The same sum, on ωB97X-D3(BJ)'s orbitals in that basis, with their binding energies from PySCF's G₀W₀ (density-fitted, by analytic continuation), and with no level moved. Each estimates a band of the photoelectron spectrum, without spin–orbit coupling, though beyond about 20 eV a real band often breaks up into satellites. Levels that DFT puts deeper than 40 eV only keep DFT's energies, and are marked so. A level's make-up is Löwdin's, in the free atoms' orbitals. Each spin has levels of its own, which only roughly stand for the ion's multiplets.", "dipole_and_polarisability": "ωB97M-V without its VV10 term, in PySCF, with all electrons in x2c-TZVPPall and diffuse functions. The polarisability is the electronic part alone, from the dipole in small static fields."}, "checks_against_measurements": ["On 13 measured peak cross sections of main-group molecules (etchants, CO2 and halides of Si, Ga, Ge and Sn), BEB on Hartree–Fock's levels is off by a mean of 1.54 Å² (20.6%), and it misses the limits that were set beforehand (20% in values, 50% in their differences, and 85% of those with the right sign). Its mean signed error is -9.8%, and its largest is 3.71 Å². Its differences between related molecules are 38% off, and 10 of the 11 that are clearly not zero have the right sign. On those 13, BEB on G₀W₀'s levels is off by 22.7%, and misses the limits too. On 7 more (alcohols, oxides of nitrogen and C2H2), which are too few to judge, the two are off by 12.5% and 20.6%, or 16.1% and 19.5% with a rough value for SiMe4.", "The rates, and the cross sections away from the peak, aren't checked.", "On 240 measured photoelectron bands up to 20 eV, of 50 small closed-shell molecules with no metal (matched in order), G₀W₀ is off by a mean of 0.24 eV (1.6%) and at most 1.0 eV, which passes the limit of 3% that was set beforehand. On 58 measured first bands of closed shells, many with heavy atoms, G₀W₀ is off by a mean of 0.15 eV (1.3%) and at most 0.5 eV, which passes the limit of 3% that was set beforehand. Radicals' aren't checked.", "On 16 measured polarisabilities (of hydrides, halides, three metallocenes and OsO4), ωB97M-V is off by a mean of 0.31 Å³ (3.6%), which passes the limit of 6% that was set beforehand, as do its trends. It had no case like this one, so this counts as unchecked."], "vertical_ionisation_energy_eV": {"ωB97M-V": 7.85, "PBE0-D3(BJ)": 7.78, "r²SCAN-D4": 7.8, "B2GP-PLYP-D3(BJ)": 7.77, "CCSD(T)": 7.81}, "Hartree–Fock_orbitals_[binding_eV,kinetic_eV,electrons]": [[8.6, 16.7, 1, "moved to the ionisation energy"], [10.2, 22.5, 1], [10.6, 20.9, 1], [10.9, 17.1, 1], [11.2, 16.8, 1], [11.4, 19.0, 2], [11.9, 19.3, 1], [11.9, 21.9, 1], [15.3, 22.0, 1], [15.4, 25.7, 5], [15.6, 24.8, 2], [15.9, 18.2, 1], [16.8, 14.5, 1], [25.5, 32.2, 3], [25.9, 30.6, 1], [27.2, 13.2, 2], [305.5, 435.9, 4]], "BEB_cross_section_Å²": {"8 eV": 0.0253, "10 eV": 0.373, "12 eV": 1.15, "15 eV": 3.06, "20 eV": 6.53, "30 eV": 10.9, "50 eV": 13.8, "70 eV": 14.0, "100 eV": 13.2, "200 eV": 9.9, "500 eV": 5.57, "1000 eV": 3.31}, "its_peak": {"eV": 62, "Å²": 14.1}, "BEB_rate_coefficient_for_Maxwellian_electrons_m³_per_s": {"kT = 2 eV": {"value": 6.6e-16, "with_the_methods'_highest_and_lowest_ionisation_energies": [6.6e-16, 6.8e-16]}, "kT = 3 eV": {"value": 4.4e-15, "with_the_methods'_highest_and_lowest_ionisation_energies": [4.4e-15, 4.4e-15]}, "kT = 5 eV": {"value": 2.5e-14, "with_the_methods'_highest_and_lowest_ionisation_energies": [2.5e-14, 2.5e-14]}, "kT = 10 eV": {"value": 1.1e-13, "with_the_methods'_highest_and_lowest_ionisation_energies": [1.1e-13, 1.1e-13]}}, "on_G₀W₀'s_levels": {"G₀W₀_levels_[binding_eV,kinetic_eV,electrons,make-up]": [[8.1, 17.6, 1, "45% Sn 5p"], [9.8, 22.6, 1, "57% Br 4p, 35% C 2p"], [10.1, 21.5, 1, "72% Br 4p, 23% C 2p"], [10.3, 17.1, 1, "94% Br 4p"], [10.6, 17.0, 1, "88% Br 4p"], [11.0, 19.9, 2, "50% Br 4p, 29% C 2p"], [11.2, 22.3, 1, "50% C 2p, 25% Br 4p"], [11.3, 19.7, 1, "62% Br 4p, 20% C 2p"], [14.4, 26.0, 5, "59% C 2p, 37% H 1s"], [14.6, 25.0, 3, "59% C 2p, 35% H 1s"], [14.9, 15.9, 1, "36% Sn 5s, 36% C 2p"], [15.5, 15.0, 1, "43% Sn 5s, 32% C 2p"], [22.5, 32.5, 4, "51% C 2s, 38% H 1s"], [23.3, 13.2, 2, "85% Br 4s"], [279.6, 435.5, 4, "99% C 1s", "DFT's"]], "BEB_cross_section_Å²": {"10 eV": 0.308, "12 eV": 1.41, "15 eV": 3.57, "20 eV": 7.48, "30 eV": 12.2, "50 eV": 15.3, "70 eV": 15.4, "100 eV": 14.4, "200 eV": 10.7, "500 eV": 5.99, "1000 eV": 3.56}, "its_peak": {"eV": 61, "Å²": 15.5}, "BEB_rate_coefficient_for_Maxwellian_electrons_m³_per_s": {"kT = 2 eV": 7.2e-16, "kT = 3 eV": 5e-15, "kT = 5 eV": 2.8e-14, "kT = 10 eV": 1.3e-13}, "agreement": "Its first level, at 8.11 eV, is 3% above ωB97M-V's vertical ionisation energy without its spin–orbit shift. Its peak is 10% above that on Hartree–Fock's levels, and its rate at kT = 3 eV is 13% above theirs."}, "in_ωB97M-V": {"dipole_moment_D": 3.1, "mean_polarisability_Å³": 14.0}, "atoms_in_ωB97X-D3(BJ)_Å": "Sn 0.000 0.000 0.000; C -1.448 -0.029 -1.588; H -1.912 -1.013 -1.648; H -0.973 0.213 -2.540; H -2.209 0.718 -1.355; C 0.727 1.992 0.351; H 1.318 2.336 -0.499; H 1.336 2.010 1.254; H -0.140 2.642 0.485; Br -1.333 -0.520 2.042", "run_times": ["ωB97X-D3(BJ) relaxations of a neutral species, with its vibrations, and its single points in four functionals and with spin–orbit coupling, and its ions at that structure, its Hartree–Fock orbitals and its dipole in small fields, in PySCF (10 atoms): 793 s on 4 vCPUs (AMD EPYC).", "ωB97X-D3(BJ) single points of a neutral and its cation, with the neutral's Hartree–Fock orbitals and G0W0 levels, in PySCF (10 atoms): 74 s on 4 vCPUs (Intel Xeon)."]}